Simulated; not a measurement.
{"formula": "Mg5Pd6Al", "space_group": "Immm", "property": "electric field gradients and quadrupole couplings", "method": {"name": "r²SCAN", "program": "our DFT code", "known_error": "In our tests on 74 crystals, 83 quadrupole couplings of various elements lay typically 10% from the measured ones, and within 25% four times in five, though small ones can be far off."}, "notes": ["The gradients are for atoms at rest. Vzz is the tensor's principal value of largest size. A coupling is the size of eQVzz/h, for the isotope's tabulated quadrupole moment Q (Stone, IAEA, INDC(NDS)-0833, 2021). A site's number counts its element's sites in the structure's order."], "caution": "Some of these results are doubtful; see the notes after them.", "values": {"sites": {"Mg1": {"Vzz_1e21_V_per_m2": 0.16, "asymmetry": 0.86, "isotope": "25Mg", "quadrupole_coupling_size_MHz": 0.774, "highest_NQR_line_MHz": 0.209}, "Mg2": {"Vzz_1e21_V_per_m2": -0.12, "asymmetry": 0.24, "isotope": "25Mg", "quadrupole_coupling_size_MHz": 0.597, "highest_NQR_line_MHz": 0.177}, "Mg3": {"Vzz_1e21_V_per_m2": -0.08, "asymmetry": 0.25, "isotope": "25Mg", "quadrupole_coupling_size_MHz": 0.407, "highest_NQR_line_MHz": 0.121}, "Pd1": {"Vzz_1e21_V_per_m2": -1.27, "asymmetry": 0.57, "isotope": "105Pd", "quadrupole_coupling_size_MHz": 20.2, "highest_NQR_line_MHz": 5.74}, "Pd2": {"Vzz_1e21_V_per_m2": -1.01, "asymmetry": 0.3, "isotope": "105Pd", "quadrupole_coupling_size_MHz": 16.1, "highest_NQR_line_MHz": 4.74}, "Al": {"Vzz_1e21_V_per_m2": 0.26, "asymmetry": 0.81, "Vzz_axis": "along a", "isotope": "27Al", "quadrupole_coupling_size_MHz": 0.909, "highest_NQR_line_MHz": 0.248}}}, "structure": {"cell": {"a": 4.439, "b": 6.267, "c": 13.306}, "sites": [["Mg", "2a", 0, 0, 0], ["Mg", "4i", 0, 0, 0.3295], ["Mg", "4j", 0.5, 0, 0.1655], ["Pd", "4h", 0, 0.2367, 0.5], ["Pd", "8l", 0, 0.2572, 0.1616], ["Al", "2d", 0.5, 0, 0.5]], "relaxed_in": "r²SCAN", "starting_structure": "a calculated one from the Alexandria database"}, "ground_state": {"method": "r²SCAN", "program": "our DFT code", "energy_above_hull_meV_per_atom": 0, "magnetic_order": "none"}, "notes_on_the_results": {"notes": ["At Al, a coarser mesh of k-points changes the gradient by 9%.", "By Löwdin's projections, Al's p orbital along the axis of Vzz holds 0.89 electrons, and the two across it 0.92 each on average. These counts move charge from anions to cations, so they compare only between sites with like neighbours, and to about 0.03 electron. In our tests an imbalance of under 0.2 electron followed the gradient poorly.", "The gradient at Pd1 and Pd2 is what is left of large parts that cancel. In our repeats of gradients over 0.3 × 10²¹ V/m² that passed our other checks, our DFT code's and VASP's sizes differed by over a quarter at 3 of 36 sites of Pd and 12 of 55 of Pt.", "At Mg1, Mg2, Mg3, Pd1 and Pd2, a coarser mesh of k-points may change the gradient by up to a quarter, or by 0.04 × 10²¹ V/m² where it is small.", "Where the asymmetry is near 1, Vzz's sign and axis say little."]}, "run_times": {"this_property": ["Our DFT code, r²SCAN single point with electric field gradients (12 atoms, 1,080 k-points): 14 s on 16 vCPUs (AMD EPYC).", "Our DFT code, r²SCAN single point with electric field gradients (12 atoms, 480 k-points): 25 s on 4 vCPUs (AMD EPYC).", "Our DFT code, r²SCAN single point (12 atoms, 480 k-points): 35 s on 4 vCPUs (AMD EPYC).", "Together these used 7.7 vCPU-minutes."]}}